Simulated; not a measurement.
{"formula": "C3H14Cl5N", "space_group": "Cc", "property": "electric field gradients and quadrupole couplings", "method": {"name": "r²SCAN+rVV10", "program": "dft", "known_error": "In our tests on 74 crystals, 83 quadrupole couplings of various elements lay typically 10% from the measured ones, and within 25% four times in five, though small ones can be far off."}, "notes": ["The gradients are for atoms at rest. Vzz is the tensor's principal value of largest size. A coupling is the size of eQVzz/h, for the isotope's tabulated quadrupole moment Q (Stone, IAEA, INDC(NDS)-0833, 2021). A site's number counts its element's sites in the structure's order.", "Our tests had no ²H, and no ¹⁴N in a molecule. Where water or a CH₃, NH₃ or NH₄ group turns, a measured coupling is an average, and can be far smaller.", "The remaining notes are on the crystal's structure and ground state.", "In a crystal of molecules, the gap in r²SCAN+rVV10 was typically 35 to 45% narrower than by G₀W₀ in our tests."], "caution": "Some of these results are doubtful; see the notes after them.", "structure": {"cell": {"a": 7.201, "b": 13.183, "c": 12.088, "beta": 106.04}, "sites": [["C", "4a", 0, 0.0715, 0], ["C", "4a", 0.1955, 0.2245, -0.0009], ["C", "4a", 0.2422, 0.1255, 0.1767], ["H", "4a", -0.0011, 0.2035, 0.0905], ["H", "4a", 0.108, 0.0239, 0.9779], ["H", "4a", 0.086, 0.2525, 0.9243], ["H", "4a", 0.1154, 0.2843, 0.3614], ["H", "4a", 0.1656, 0.0843, 0.2284], ["H", "4a", 0.1934, 0.4894, 0.7388], ["H", "4a", 0.2549, 0.1323, 0.7138], ["H", "4a", 0.2671, 0.2871, 0.0525], ["H", "4a", 0.3008, 0.1784, 0.9726], ["H", "4a", 0.3139, 0.192, 0.2223], ["H", "4a", 0.3474, 0.0766, 0.1537], ["H", "4a", 0.3984, 0.4002, 0.4222], ["H", "4a", 0.4244, 0.4702, 0.5518], ["H", "4a", 0.502, 0.0634, 0.5456], ["N", "4a", 0.1007, 0.1594, 0.0683], ["Cl", "4a", 0.0385, 0.3665, 0.2087], ["Cl", "4a", 0.0729, 0.1279, 0.7177], ["Cl", "4a", 0.1668, 0.2306, 0.4573], ["Cl", "4a", 0.2754, 0.3998, 0.7529], ["Cl", "4a", 0.4905, 0.011, 0.4515]], "relaxed_in": "r²SCAN+rVV10", "starting_structure": "a calculated one from the Materials Project"}, "values": {"sites": {"C1": {"Vzz_1e21_V_per_m2": 4.17, "asymmetry": 0.05}, "C2": {"Vzz_1e21_V_per_m2": 4.17, "asymmetry": 0.04}, "C3": {"Vzz_1e21_V_per_m2": 4.13, "asymmetry": 0.08}, "H1": {"Vzz_1e21_V_per_m2": 3.0, "asymmetry": 0.02, "isotope": "2H", "quadrupole_coupling_size_MHz": 0.207, "highest_NQR_line_MHz": 0.156}, "H2": {"Vzz_1e21_V_per_m2": 2.72, "asymmetry": 0.08, "isotope": "2H", "quadrupole_coupling_size_MHz": 0.188, "highest_NQR_line_MHz": 0.145}, "H3": {"Vzz_1e21_V_per_m2": 2.78, "asymmetry": 0.08, "isotope": "2H", "quadrupole_coupling_size_MHz": 0.192, "highest_NQR_line_MHz": 0.148}, "H4": {"Vzz_1e21_V_per_m2": 1.89, "asymmetry": 0.02, "isotope": "2H", "quadrupole_coupling_size_MHz": 0.13, "highest_NQR_line_MHz": 0.098}, "H5": {"Vzz_1e21_V_per_m2": 2.72, "asymmetry": 0.08, "isotope": "2H", "quadrupole_coupling_size_MHz": 0.188, "highest_NQR_line_MHz": 0.145}, "H6": {"Vzz_1e21_V_per_m2": 2.04, "asymmetry": 0.01, "isotope": "2H", "quadrupole_coupling_size_MHz": 0.141, "highest_NQR_line_MHz": 0.106}, "H7": {"Vzz_1e21_V_per_m2": 1.81, "asymmetry": 0.01, "isotope": "2H", "quadrupole_coupling_size_MHz": 0.125, "highest_NQR_line_MHz": 0.094}, "H8": {"Vzz_1e21_V_per_m2": 2.75, "asymmetry": 0.08, "isotope": "2H", "quadrupole_coupling_size_MHz": 0.19, "highest_NQR_line_MHz": 0.146}, "H9": {"Vzz_1e21_V_per_m2": 2.73, "asymmetry": 0.09, "isotope": "2H", "quadrupole_coupling_size_MHz": 0.189, "highest_NQR_line_MHz": 0.146}, "H10": {"Vzz_1e21_V_per_m2": 2.77, "asymmetry": 0.08, "isotope": "2H", "quadrupole_coupling_size_MHz": 0.191, "highest_NQR_line_MHz": 0.147}, "H11": {"Vzz_1e21_V_per_m2": 2.76, "asymmetry": 0.09, "isotope": "2H", "quadrupole_coupling_size_MHz": 0.191, "highest_NQR_line_MHz": 0.147}, "H12": {"Vzz_1e21_V_per_m2": 2.78, "asymmetry": 0.09, "isotope": "2H", "quadrupole_coupling_size_MHz": 0.192, "highest_NQR_line_MHz": 0.149}, "H13": {"Vzz_1e21_V_per_m2": 2.75, "asymmetry": 0.09, "isotope": "2H", "quadrupole_coupling_size_MHz": 0.19, "highest_NQR_line_MHz": 0.147}, "H14": {"Vzz_1e21_V_per_m2": 2.0, "asymmetry": 0.01, "isotope": "2H", "quadrupole_coupling_size_MHz": 0.138, "highest_NQR_line_MHz": 0.104}, "N": {"Vzz_1e21_V_per_m2": -1.36, "asymmetry": 0.05, "isotope": "14N", "quadrupole_coupling_size_MHz": 0.673, "highest_NQR_line_MHz": 0.513}, "Cl1": {"Vzz_1e21_V_per_m2": -3.5, "asymmetry": 0.96, "Vzz_axis": "at 63° to the line to its nearest atom, an H", "isotope": "35Cl", "quadrupole_coupling_size_MHz": 6.92, "highest_NQR_line_MHz": 3.95}, "Cl2": {"Vzz_1e21_V_per_m2": 26.9, "asymmetry": 0.01, "Vzz_axis": "along a (towards a neighbouring H)", "isotope": "35Cl", "quadrupole_coupling_size_MHz": 53.2, "highest_NQR_line_MHz": 26.6}, "Cl3": {"Vzz_1e21_V_per_m2": 27.3, "asymmetry": 0.07, "Vzz_axis": "towards a neighbouring H", "isotope": "35Cl", "quadrupole_coupling_size_MHz": 53.9, "highest_NQR_line_MHz": 27.0}, "Cl4": {"Vzz_1e21_V_per_m2": 28.6, "asymmetry": 0.03, "Vzz_axis": "towards a neighbouring H", "isotope": "35Cl", "quadrupole_coupling_size_MHz": 56.5, "highest_NQR_line_MHz": 28.2}, "Cl5": {"Vzz_1e21_V_per_m2": 28.0, "asymmetry": 0.04, "Vzz_axis": "towards a neighbouring H", "isotope": "35Cl", "quadrupole_coupling_size_MHz": 55.4, "highest_NQR_line_MHz": 27.7}}}, "ground_state": {"method": "r²SCAN+rVV10", "program": "dft", "energy_above_hull_meV_per_atom": 50, "magnetic_order": "none"}, "notes_on_the_results": {"notes": ["By Löwdin's projections, Cl3's p orbital along the axis of Vzz holds 1.43 electrons, and the two across it 1.98 each on average; Cl4's p orbital along the axis of Vzz holds 1.42 electrons, and the two across it 1.98 each on average; Cl5's p orbital along the axis of Vzz holds 1.42 electrons, and the two across it 1.98 each on average. These counts move charge from anions to cations, so they compare only between sites with like neighbours, and to about 0.03 electron. In our tests such counts followed large changes of a gradient, but not always those of about 10%.", "Where the asymmetry is near 1, Vzz's sign and axis say little."]}, "run_times": {"this_property": ["r²SCAN+rVV10 single point with electric field gradients (46 atoms, 75 k-points): 23 s on 16 vCPUs (AMD EPYC).", "r²SCAN+rVV10 single point (46 atoms, 75 k-points): 20 s on 16 vCPUs (AMD EPYC).", "Together these used 11 vCPU-minutes."]}}